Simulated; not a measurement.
{"formula": "Sc4GaSiN2", "space_group": "P-6m2", "property": "orbital make-up of the electronic states", "method": {"name": "r²SCAN, with Löwdin's projections of the states", "program": "our DFT code", "known_error": "In our tests on 61 crystals, our DFT code and VASP agreed within 0.05 eV on a centre and 1 point on a share nine times in ten, but another choice of orbitals often changes a share by 10 to 60% of itself, and typically moves a centre by 0.1 eV, or by 0.3 for an early metal's d and 0.7 for a metal's p."}, "notes": ["Our DFT code projects the states on free atoms' orbitals, made orthogonal by Löwdin's method, and our own script averages over energy, so counts and shares are approximate.", "A shell's centre is the mean energy of the middle 80% of its filled states, over all its element's atoms, and its marks are the means around their 10% and 90% points. Its count includes its share of the bonds, so a formally empty shell has one too.", "What a shell has below the lowest energy that is counted, as in the 2s bands of N, O and F, is left out, so its count can be short.", "Energies are from the Fermi level, and states are counted down to −12 eV, or −17 for Ga 4s. A shell may have gaps between its marks, so its centre is a mean and needn't be a level. Weight in a distant band can pull a mark far out, and the centre too.", "Densities of states are of both spins, and are converged to about 5%, except beside narrow peaks and in dips. Those at the Fermi level are averaged over about 0.1 eV, so beside a steep edge they take in its tail.", "The rest of the states lies in shells that aren't named, such as most elements' outer s, or in no orbital, as between the atoms. Most metals' empty p shells aren't projected on, so their neighbours' counts and shares take in part of that weight.", "The d shell of Sc is wide enough to take in part of the neighbours' states, so its weight in the filled states and at the Fermi level can be too high."], "structure": {"cell": {"a": 3.22, "c": 13.701}, "sites": [["Sc", "2g", 0, 0, 0.3453], ["Sc", "2h", "1/3", "2/3", 0.1659], ["Ga", "1a", 0, 0, 0], ["Si", "1d", "1/3", "2/3", 0.5], ["N", "2i", "2/3", "1/3", 0.2551]], "relaxed_in": "r²SCAN", "starting_structure": "a calculated one from the Open Quantum Materials Database"}, "values": {"filled_shells": {"Sc 3d": {"electrons_per_atom": 1.7, "centre_eV": -2.62, "lower_mark_eV": -5.3, "upper_mark_eV": -0.3}, "Ga 4s": {"electrons_per_atom": 1.3, "centre_eV": -5.66, "lower_mark_eV": -8.0, "upper_mark_eV": -2.8}, "Ga 4p": {"electrons_per_atom": 2.3, "centre_eV": -1.9, "lower_mark_eV": -6.1, "upper_mark_eV": -0.6}, "Si 3p": {"electrons_per_atom": 3.0, "centre_eV": -2.51, "lower_mark_eV": -5.8, "upper_mark_eV": -1.0}, "N 2p": {"electrons_per_atom": 4.2, "centre_eV": -4.09, "lower_mark_eV": -5.1, "upper_mark_eV": -3.3}}, "states_at_the_fermi_level_per_eV_per_atom": 0.41, "mean_states_per_eV_per_atom_in_ranges_from_the_fermi_level": {"−1.5 to 0 eV": 0.38, "−0.3 to 0 eV": 0.41, "0 to 0.3 eV": 0.36, "0 to 1.5 eV": 0.39}, "shares_at_the_fermi_level_percent": {"Sc 3d": 78, "Ga 4p": 10, "Si 3p": 5, "N 2p": 1, "Ga 4s": 1, "the rest": 5}, "states_at_the_fermi_level_per_eV_per_atom_of_its_element": {"Sc 3d": 0.63, "Ga 4s": 0.033, "Ga 4p": 0.33, "Si 3p": 0.18, "N 2p": 0.021}}, "ground_state": {"method": "r²SCAN", "program": "our DFT code", "energy_above_hull_meV_per_atom": 137, "magnetic_order": "none"}, "notes_on_the_results": {"notes": ["Within 1.5 eV of the Fermi level the density of states, per eV and atom and averaged over about 0.1 eV, is highest (0.53) at the upper end of that range. Within 1.5 eV of the Fermi level it is lowest (0.26) at −1.25 eV."]}, "run_times": {"this_property": ["Our DFT code, r²SCAN single point with density of states (8 atoms, 507 k-points, 2,645-point k-mesh for the density of states): 37 s on 4 vCPUs (AMD EPYC)."]}}